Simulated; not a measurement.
{"formula": "NbO2F", "space_group": "Ima2", "property": "Pockels effect", "method": {"name": "r²SCAN perturbation theory for χ⁽²⁾, the Raman tensors, the Born charges and the vibrations at Γ, in a clamped cell at 0 K and at low optical frequency", "program": "The DFT code, with our own scripts for combining those by Veithen, Gonze and Ghosez's formula", "known_error": "In our tests on ten bulk crystals with gaps over 1.5 eV in r²SCAN, a main entry was typically 16% from the measured one and 0.6 to 1.3 times it, but three or four times off against films of AlN and GaN, and other entries were rougher."}, "notes": ["r is in Voigt's notation, with x, y and z along a, b and c. Symmetry gives the entries that aren't listed, and all change sign in the inverted crystal.", "Each largest value is over all polarisations of the light and directions of the field. The field's sense, which isn't given, is the one that makes r positive, and its parts' signs follow that.", "A field E changes the refractive index n by −n³rE/2.", "The remaining notes are on the crystal's structure and ground state.", "The gap in r²SCAN is typically 20 to 30% too narrow, by our tests."], "structure": {"cell": {"a": 5.625, "b": 5.569, "c": 7.643}, "sites": [["Nb", "4b", 0.25, 0.218, 0], ["O", "4a", 0, 0, 0.0402], ["O", "4b", 0.25, 0.1971, 0.7618], ["F", "4a", 0, 0, 0.4856]], "relaxed_in": "r²SCAN", "starting_structure": "a calculated one from the Alexandria database"}, "values": {"largest_r_pm_per_V": 62.3, "largest_n3r_pm_per_V": 664, "largest_n3r_over_the_permittivity_along_the_field_pm_per_V": 18.3, "of_the_largest_r": {"light_polarised": "along c", "field": "along c", "electrons_part_pm_per_V": 6.01, "ions_part_pm_per_V": 56.3, "clamped_permittivity_along_the_field": 36.4, "vibrations_that_give_most": [{"frequency_cm-1": 202, "part_pm_per_V": 32.8, "kinetic_energy": "47% on F, 36% on Nb and 17% on O"}, {"frequency_cm-1": 575, "part_pm_per_V": 14.1, "kinetic_energy": "94% on O"}, {"frequency_cm-1": 114, "part_pm_per_V": 7.63, "kinetic_energy": "70% on O and 27% on F"}]}, "r_pm_per_V": {"r33": -62.3, "r51": -26.7, "r23": -22.7, "r13": -10.8, "r42": -8.5}, "electrons_parts_pm_per_V": {"r33": -6.01, "r51": -1.04, "r23": -1.91, "r13": -1.16, "r42": -1.37}, "ions_parts_pm_per_V": {"r33": -56.3, "r51": -25.7, "r23": -20.8, "r13": -9.62, "r42": -7.12}, "refractive_indices_for_light_polarised": {"along a": 2.085, "along b": 1.869, "along c": 2.201}}, "ground_state": {"method": "r²SCAN", "program": "dft", "energy_above_hull_meV_per_atom": 37, "magnetic_order": "none"}, "notes_on_the_results": {"notes": ["The electrons' response keeps r²SCAN's own gap, which is about 2.7 eV on its k-mesh, though a mesh can miss the band edges. The cell is clamped, as above its acoustic resonances, so the part that a piezoelectric strain adds is left out.", "The product n³r is largest for about the same light and field as r.", "The ratio of n³r to the clamped permittivity along the field is largest for about the same light and field as r.", "The remaining notes are on the crystal's structure and ground state.", "The crystal lies 37 meV per atom above another structure of this formula, one from our own calculations in space group P3_121."]}, "run_times": {"this_property": ["r²SCAN DFPT Raman tensors and χ⁽²⁾ with their ground state (8 atoms, 4×4×4 k-mesh, further k-points of its own for the field's response): 1.7 min on 16 vCPUs (Intel Xeon).", "r²SCAN DFPT Γ-point phonons, permittivity and Born charges with their ground state (8 atoms, 5×5×5 k-mesh, further k-points of its own for the field's response): 18 s on 16 vCPUs (AMD EPYC).", "Together these used 31 vCPU-minutes."]}}